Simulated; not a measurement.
{"material": "amorphous SiO₂/largely crystalline HfO₂ with an oxide layer of 50% Ag and 50% V", "family": "dipole layers between amorphous silica and largely crystalline hafnia", "design": {"dopant": "Ag", "codopant": "V", "share": 50}, "added_cations_1e14_per_cm2": {"Ag": 3.63, "V": 3.63}, "method": "Learned potentials made this structure. NEP89 quenched the two films, and PET-MAD relaxed them, and then, with every mass set to 25 u, melted the middle of the stack at 5000 K, held it at 3200 K for 4.5 ps, cooled it to 1400 K in 9 ps and then to 100 K, and relaxed it. r²SCAN at 500 eV (PAW, Γ point, dipole correction) then relaxed it for up to 12 steps, towards 0.12 eV/Å. Atoms tagged 0 stayed where the potentials put them, and those tagged 2 moved as one body. The undoped stacks' and crystalline oxides' values were calculated beforehand in the DFT code, with the same PAW files. A threshold shift is the vacuum step of a blank, which is the same stack with a layer of HfO₂, less this stack's.", "check_against_measurements": "This method missed its check: for six elements, differences between mean shifts were 0.32 V off, where 0.25 was allowed and predicting no change gives 0.44. That supports a large change's direction, and not its size. The other quantities are unchecked. No measured shift was compared for Ag. No measured shift was compared for V.", "limits": "There is no silicon channel, gate metal or fixed charge, and the layer was put at the interface by hand. The potentials have no explicit long-range electrostatics. PET-MAD's energies favour large dipoles more than r²SCAN's do, so it probably exaggerates differences between layers. The slab's free faces can set its gap. The melt's height is fixed by an assumed volume for each oxide, which the added thickness mostly repeats.", "note": "This is one small glass. Its step scatters from glass to glass by 0.6 to 1.2 V, depending on the layer, so only the mean of many is a prediction. A state's shares are as the DFT code divides it among the atoms, and another division would give other shares.", "zero_of_the_shifts": "The blank only adds HfO₂ to HfO₂, which should shift nothing, yet its vacuum step lies 0.26 ± 0.05 V from that of the stack with no layer, for an unknown cause. So the zero of these shifts is unsure by about that much, and those from the blank were mostly more negative than the measured ones.", "threshold_shift_of_all_cells_V": {"mean": -0.588, "standard_error": 0.077, "cells": 123, "mean_from_the_stack_with_no_layer": -0.32}, "r2SCAN": {"vacuum_step_hafnia_less_silica_eV": -1.194, "slab_gap_eV": 2.106, "highest_filled_state_shares": {"Si": 0.01, "O": 0.36, "Hf": 0.01, "Ag": 0.61, "V": 0.01}, "lowest_empty_state_shares": {"Si": 0.01, "O": 0.25, "Hf": 0.02, "Ag": 0.04, "V": 0.69}, "threshold_shift_V": -0.225, "largest_force_left_eV_per_angstrom": 0.12, "dopants": {"Ag": {"effective_coordination_number": 3.2, "oxygen_bond_angstrom": 2.261, "share_of_its_oxygens_on_Si": 0.08, "share_of_its_oxygens_on_Hf": 0.67}, "V": {"effective_coordination_number": 3.8, "oxygen_bond_angstrom": 1.725, "share_of_its_oxygens_on_Si": 0.12, "share_of_its_oxygens_on_Hf": 0.69}}, "Si_O_Si_bridges": 46, "oxygens_on_one_Si": 4, "O_O_bonds": 0}, "structure_from_the_learned_potentials": {"cell_angstrom": [10.5, 10.5, 29.0], "elements": "Si O O Si Si Si Si O O Si Si O Si O O O O O O Si O O Si O O O O Si O Si O Si O O O O O O Si O O O Si O Si O Si Si O Si O Si Si O O Si O O O O O O O Si O Si O O O O O O O O O Hf Hf Hf O O O Hf O Hf O Hf O Hf Hf Hf O O O Hf O O Hf Hf O O Hf Hf O O O Hf O O Hf O O Hf O O O O O Hf Hf O O Hf O O Hf O O Hf Hf O O O O O O O O O O O Hf O O O O Ag O O V O O Ag O V O O O Ag Ag V V O O O", "tags": "00011000001101010111011001100101111101110100111110001101111001001010101012121222221222212211211211212121112211121121212211221222211121121121112211111111111111111111", "positions_angstrom": [[0.76, 0.581, 5.834], [4.452, 4.374, 7.999], [8.65, 3.185, 6.723], [3.639, 3.451, 12.087], [10.007, 5.012, 10.4], [4.683, 7.5, 6.533], [5.706, 1.906, 5.926], [0.191, 9.733, 6.54], [2.17, 0.05, 5.181], [8.631, 1.666, 6.133], [6.129, 6.789, 10.473], [4.553, 6.805, 10.158], [9.533, 9.768, 7.683], [10.319, 4.741, 13.608], [4.379, 6.017, 5.92], [0.438, 3.911, 11.169], [1.183, 1.844, 6.759], [1.567, 0.396, 10.878], [6.782, 0.272, 11.539], [7.964, 1.319, 11.972], [5.341, 3.475, 5.661], [5.675, 10.078, 9.246], [6.593, 4.061, 12.178], [3.704, 10.429, 7.436], [3.813, 7.754, 7.889], [4.195, 9.99, 11.389], [0.254, 6.453, 10.248], [9.352, 4.511, 7.326], [2.787, 3.875, 6.023], [0.833, 3.773, 12.76], [4.206, 8.718, 5.542], [8.859, 5.349, 13.212], [10.307, 10.118, 9.041], [7.534, 4.42, 13.463], [8.914, 5.448, 11.561], [8.245, 1.265, 13.535], [7.197, 1.58, 5.383], [6.303, 8.256, 11.194], [3.22, 4.335, 9.079], [6.358, 5.42, 11.297], [8.646, 0.603, 7.376], [3.713, 3.968, 10.553], [1.56, 3.396, 6.97], [2.054, 3.38, 8.515], [3.263, 7.175, 9.283], [2.422, 4.2, 12.869], [0.925, 7.696, 11.044], [3.16, 0.714, 10.981], [2.222, 8.103, 10.115], [7.62, 7.162, 7.682], [9.89, 1.242, 5.14], [4.726, 0.668, 8.466], [5.754, 9.759, 10.857], [3.306, 1.86, 12.111], [8.622, 8.436, 7.679], [0.01, 10.426, 10.605], [7.11, 6.786, 9.177], [3.778, 1.328, 9.6], [5.109, 3.658, 12.729], [9.582, 4.357, 8.922], [0.354, 4.46, 6.691], [10.398, 8.936, 11.242], [4.675, 0.869, 5.206], [4.265, 4.461, 6.375], [9.354, 0.919, 11.153], [3.661, 10.243, 5.811], [2.51, 5.783, 9.015], [8.454, 5.859, 7.097], [1.353, 7.431, 12.605], [5.608, 1.663, 7.543], [7.349, 2.795, 11.46], [6.298, 7.531, 6.794], [10.473, 3.374, 18.359], [6.604, 1.515, 23.857], [2.219, 10.173, 18.164], [5.166, 1.514, 22.332], [6.233, 1.52, 18.499], [10.422, 5.009, 22.328], [6.278, 10.263, 22.045], [9.049, 5.008, 23.796], [3.753, 6.769, 21.852], [10.416, 1.513, 22.329], [0.694, 2.276, 13.317], [5.164, 8.515, 22.337], [3.751, 10.267, 21.849], [7.752, 10.262, 23.43], [9.011, 3.254, 21.844], [3.54, 10.284, 19.745], [7.754, 6.761, 23.43], [7.755, 3.258, 23.428], [2.572, 9.725, 14.096], [2.279, 4.893, 19.426], [3.793, 8.519, 23.81], [6.202, 4.897, 18.252], [5.336, 6.804, 18.215], [9.004, 6.764, 21.845], [0.982, 1.348, 18.284], [8.822, 10.27, 19.656], [1.352, 8.514, 23.857], [10.429, 6.647, 18.336], [2.502, 6.764, 23.434], [8.862, 3.228, 19.69], [6.287, 3.262, 22.036], [10.193, 8.5, 20.216], [2.61, 7.219, 18.046], [3.495, 3.196, 19.715], [1.038, 3.261, 22.037], [6.61, 5.01, 23.857], [1.396, 0.983, 14.594], [10.218, 10.094, 18.216], [1.365, 7.65, 15.419], [2.503, 3.261, 23.431], [10.143, 1.482, 20.028], [7.731, 8.353, 19.541], [1.031, 6.763, 22.044], [4.97, 10.263, 18.268], [1.029, 10.264, 22.043], [9.011, 6.734, 19.813], [2.499, 10.265, 23.433], [9.045, 8.513, 23.8], [7.031, 5.494, 16.463], [6.229, 8.691, 18.262], [3.794, 1.514, 23.806], [3.76, 3.26, 21.848], [3.753, 6.853, 19.654], [6.279, 6.764, 22.046], [1.358, 5.011, 23.857], [10.416, 8.514, 22.329], [5.171, 5.011, 22.333], [8.521, 6.64, 14.168], [7.652, 5.265, 19.559], [4.908, 1.514, 20.163], [9.001, 10.264, 21.843], [0.065, 9.75, 14.284], [7.658, 1.488, 20.012], [6.605, 8.513, 23.86], [7.499, 10.421, 18.019], [4.962, 8.515, 20.128], [1.352, 1.517, 23.858], [7.498, 3.179, 18.158], [1.142, 8.485, 18.621], [10.087, 4.977, 20.257], [3.798, 5.012, 23.802], [9.045, 1.508, 23.802], [5.46, 1.775, 16.472], [6.807, 1.624, 14.924], [2.695, 2.559, 17.757], [1.348, 4.955, 16.875], [1.254, 8.54, 14.058], [4.967, 3.29, 18.336], [7.182, 8.176, 16.441], [4.263, 8.434, 14.258], [2.403, 8.535, 20.163], [7.135, 6.812, 15.375], [0.556, 1.304, 16.295], [3.069, 1.955, 15.158], [5.699, 6.957, 14.567], [8.867, 0.006, 15.891], [3.117, 6.246, 15.95], [3.944, 2.722, 16.427], [0.83, 4.982, 18.374], [2.34, 1.513, 19.972], [4.217, 4.291, 16.014], [4.819, 5.043, 20.137]]}, "structure_after_r2SCAN": {"cell_angstrom": [10.5, 10.5, 29.0], "elements": "Si O O Si Si Si Si O O Si Si O Si O O O O O O Si O O Si O O O O Si O Si O Si O O O O O O Si O O O Si O Si O Si Si O Si O Si Si O O Si O O O O O O O Si O Si O O O O O O O O O Hf Hf Hf O O O Hf O Hf O Hf O Hf Hf Hf O O O Hf O O Hf Hf O O Hf Hf O O O Hf O O Hf O O Hf O O O O O Hf Hf O O Hf O O Hf O O Hf Hf O O O O O O O O O O O Hf O O O O Ag O O V O O Ag O V O O O Ag Ag V V O O O", "tags": "00011000001101010111011001100101111101110100111110001101111001001010101012121222221222212211211211212121112211121121212211221222211121121121112211111111111111111111", "positions_angstrom": [[0.76, 0.581, 5.834], [4.452, 4.374, 7.999], [8.65, 3.185, 6.723], [3.726, 3.437, 12.064], [10.091, 5.043, 10.32], [4.683, 7.5, 6.533], [5.706, 1.906, 5.926], [0.191, 9.733, 6.54], [2.17, 0.05, 5.181], [8.631, 1.666, 6.133], [6.156, 6.807, 10.472], [4.58, 6.815, 10.163], [9.533, 9.768, 7.683], [10.413, 4.732, 13.513], [4.379, 6.017, 5.92], [0.633, 4.036, 11.058], [1.183, 1.844, 6.759], [1.617, 0.384, 10.873], [6.847, 0.302, 11.471], [8.054, 1.366, 11.799], [5.341, 3.475, 5.661], [5.686, 10.073, 9.217], [6.669, 4.057, 12.103], [3.704, 10.429, 7.436], [3.813, 7.754, 7.889], [4.254, 10.004, 11.372], [0.227, 6.533, 10.163], [9.352, 4.511, 7.326], [2.787, 3.875, 6.023], [0.95, 3.814, 12.65], [4.206, 8.718, 5.542], [8.959, 5.3, 13.083], [10.399, 10.07, 8.989], [7.633, 4.384, 13.381], [8.96, 5.361, 11.451], [8.472, 1.339, 13.326], [7.197, 1.58, 5.383], [6.342, 8.277, 11.184], [3.227, 4.327, 9.08], [6.396, 5.447, 11.295], [8.646, 0.603, 7.376], [3.776, 3.943, 10.53], [1.56, 3.396, 6.97], [2.054, 3.38, 8.515], [3.284, 7.176, 9.294], [2.538, 4.226, 12.855], [0.933, 7.702, 11.034], [3.204, 0.707, 10.956], [2.263, 8.105, 10.149], [7.62, 7.162, 7.682], [9.89, 1.242, 5.14], [4.726, 0.668, 8.466], [5.808, 9.778, 10.826], [3.343, 1.85, 12.085], [8.622, 8.436, 7.679], [0.066, 10.426, 10.541], [7.122, 6.792, 9.174], [3.794, 1.345, 9.586], [5.208, 3.603, 12.671], [9.582, 4.357, 8.922], [0.354, 4.46, 6.691], [10.436, 8.964, 11.224], [4.675, 0.869, 5.206], [4.265, 4.461, 6.375], [9.399, 0.966, 10.935], [3.661, 10.243, 5.811], [2.526, 5.781, 9.053], [8.454, 5.859, 7.097], [1.313, 7.348, 12.597], [5.608, 1.663, 7.543], [7.404, 2.826, 11.312], [6.298, 7.531, 6.794], [10.659, 3.109, 17.876], [6.803, 1.214, 23.367], [2.408, 9.926, 17.649], [5.365, 1.213, 21.841], [6.421, 1.216, 18.092], [10.62, 4.708, 21.837], [6.477, 9.962, 21.554], [9.248, 4.707, 23.305], [3.951, 6.468, 21.362], [10.615, 1.212, 21.838], [0.764, 2.287, 13.065], [5.362, 8.214, 21.847], [3.949, 9.966, 21.359], [7.95, 9.961, 22.939], [9.209, 2.952, 21.354], [3.697, 9.969, 19.266], [7.953, 6.46, 22.94], [7.954, 2.957, 22.937], [2.664, 9.573, 13.932], [2.49, 4.64, 18.939], [3.992, 8.218, 23.319], [6.373, 4.606, 17.81], [5.52, 6.509, 17.79], [9.203, 6.462, 21.355], [1.176, 1.079, 17.868], [9.035, 9.958, 19.179], [1.551, 8.213, 23.366], [10.639, 6.311, 17.822], [2.7, 6.462, 22.944], [9.045, 2.962, 19.202], [6.486, 2.961, 21.546], [10.41, 8.204, 19.679], [2.858, 6.915, 17.486], [3.675, 2.912, 19.271], [1.237, 2.96, 21.546], [6.809, 4.709, 23.367], [1.588, 0.957, 14.219], [10.398, 9.844, 17.701], [1.244, 7.859, 15.567], [2.702, 2.96, 22.94], [10.345, 1.196, 19.555], [7.943, 8.038, 19.071], [1.229, 6.462, 21.553], [5.134, 9.97, 17.821], [1.227, 9.963, 21.553], [9.243, 6.443, 19.327], [2.698, 9.964, 22.943], [9.244, 8.212, 23.31], [7.242, 5.328, 16.078], [6.38, 8.401, 17.878], [3.993, 1.213, 23.316], [3.958, 2.959, 21.358], [3.912, 6.542, 19.15], [6.478, 6.463, 21.556], [1.556, 4.71, 23.366], [10.614, 8.213, 21.839], [5.369, 4.71, 21.843], [8.611, 6.665, 13.895], [7.873, 4.965, 19.067], [5.094, 1.209, 19.712], [9.2, 9.963, 21.352], [0.16, 9.745, 13.963], [7.872, 1.206, 19.555], [6.804, 8.212, 23.37], [7.666, 10.115, 17.605], [5.146, 8.221, 19.672], [1.551, 1.216, 23.368], [7.671, 2.88, 17.679], [1.342, 8.195, 17.937], [10.309, 4.688, 19.774], [3.997, 4.711, 23.312], [9.243, 1.207, 23.312], [5.562, 1.449, 16.088], [6.95, 1.507, 14.63], [2.874, 2.342, 17.346], [1.584, 4.666, 16.35], [1.276, 8.496, 14.033], [5.166, 2.971, 17.93], [7.143, 8.015, 15.975], [4.328, 8.239, 13.916], [2.59, 8.212, 19.567], [7.15, 6.629, 14.989], [0.75, 1.192, 15.89], [3.242, 1.925, 14.764], [5.693, 6.666, 14.161], [9.013, -0.06, 15.576], [3.325, 6.039, 15.44], [4.17, 2.546, 16.077], [1.044, 4.69, 17.849], [2.529, 1.212, 19.527], [4.591, 4.116, 15.757], [5.028, 4.742, 19.665]]}, "run_times": ["melt and quench of 2 cells with the learned potential PET-MAD, 64 runs (164 atoms): 2,254 to 5,257 s each on 4 vCPUs (AMD EPYC, Intel Xeon).", "r²SCAN relaxation, 126 runs (164 atoms): 85 to 1,202 s each on 16 vCPUs (AMD EPYC, Intel Xeon).", "HSE06 single point, 4 runs (164 atoms): 884 to 1,703 s each on 16 vCPUs (Intel Xeon)."]}